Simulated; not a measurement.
{"formula": "Ba3Y2O6", "space_group": "Pbam", "property": "effective masses", "method": {"name": "r²SCAN without spin–orbit coupling or phonons, as the bare bands' conductivity masses, averaged over each edge's carriers at 300 K", "program": "The DFT code and BoltzTraP2 26.3.1", "known_error": "We have no test on bands as narrow as its holes', whose masses depend strongly on the functional, and whose real carriers often hop as small polarons, while in our tests the electrons' masses of 12 semiconductors were 8% off HSE06's."}, "notes": ["A carrier's mass is the harmonic mean over directions.", "The distance to the next band is the least at one k-point, among the states within 0.1 eV of the edge.", "Values are capped at 50 mₑ. A heavier mass is only rough, and the interpolation's noise can make it far too light.", "Coordinates of k are in the reciprocal axes of the conventional cell.", "The remaining notes are on the crystal's structure and ground state.", "The gap in r²SCAN is typically 20 to 30% too narrow, by our tests."], "values": {"electron_mass_mₑ": 0.82, "electron_masses_by_direction_mₑ": {"along c": 0.44, "along a": 1.1, "along b": 1.9}, "electron_density_of_states_mass_mₑ": 0.92, "effective_density_of_conduction_states_at_300_K_per_cm3": 2.2e+19, "conduction_bottom_at": "Γ", "distance_to_the_next_conduction_band_eV": 0.0, "hole_mass_mₑ": 3.1, "hole_masses_by_direction_mₑ": {"along a": 1.9, "along c": 2.4, "along b": "over 50"}, "hole_density_of_states_mass_mₑ": 4.2, "effective_density_of_valence_states_at_300_K_per_cm3": 2.2e+20, "valence_top_at": "zone-boundary point k = (0.5, 0.5, 0.5)", "distance_to_the_next_valence_band_eV": 0.0}, "structure": {"cell": {"a": 12.378, "b": 17.961, "c": 3.543}, "sites": [["Ba", "4g", 0.1087, 0.1537, 0], ["Ba", "4g", 0.1322, 0.5528, 0], ["Ba", "4g", 0.146, 0.7667, 0], ["Y", "4h", 0.1184, 0.361, 0.5], ["Y", "4h", 0.1276, 0.9588, 0.5], ["O", "2a", 0, 0, 0], ["O", "2d", 0, 0.5, 0.5], ["O", "4g", 0.0163, 0.3393, 0], ["O", "4g", 0.2486, 0.4161, 0], ["O", "4h", 0.0528, 0.8483, 0.5], ["O", "4h", 0.1994, 0.2575, 0.5], ["O", "4h", 0.21, 0.0665, 0.5]], "relaxed_in": "r²SCAN", "starting_structure": "a calculated one from the Alexandria database"}, "ground_state": {"method": "r²SCAN", "program": "dft", "energy_above_hull_meV_per_atom": 94, "magnetic_order": "none"}, "notes_on_the_results": {"notes": ["Holes, whose edge lies at the zone-boundary point k = (0.5, 0.5, 0.5): 1.87 mₑ along a, 2.39 along c and 280 along b, with a harmonic mean of 3.14. Their density-of-states mass, with all bands and valleys, is 4.20 mₑ. Two bands meet at the edge, to within 5 meV.", "The remaining notes are on the crystal's structure and ground state.", "Another structure of this formula, one from the Materials Project in space group I4/mmm, lies 45 meV per atom below the crystal."]}, "run_times": {"this_property": ["r²SCAN single point with band energies, 6 runs (44 atoms, 16 k-points): from 22 s (bands at 22 k-points) to 3.1 min (bands at 320 k-points) on 16 vCPUs (Intel Xeon), summing to 9.1 min.", "BoltzTraP2, band interpolation and Boltzmann transport (44 atoms, 12 bands, 332 irreducible k-points): 6 s on 4 vCPUs (AMD EPYC).", "Together these used 2.4 vCPU-hours."]}}